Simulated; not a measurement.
{"formula": "Y2C3", "space_group": "I-43d", "property": "core-level binding energy in X-ray photoemission", "of": {"line": "C 1s"}, "method": {"name": "HSE06 without the valence electrons' spin–orbit coupling, with a core electron lifted to the Fermi level on one atom in a supercell of 40 atoms, and the valence electrons relaxed (ΔSCF)", "program": "dft", "known_error": "In our tests without moments, this calculation in HSE06 missed 25 measured lines of B to Ti by 0.45 eV on average, mostly on the low side."}, "notes": ["The energies are the calculation's own, with no measured line to set their scale. In the supercell, the DFT code's search for a lower state of the electrons was off. Satellites, vibrations and surfaces are left out."], "values": {"binding_energy_from_the_fermi_level_eV": 282.42, "counted_from": "the Fermi level"}, "structure": {"cell": {"a": 8.243}, "sites": [["Y", "16c", 0.0501, 0.0501, 0.0501], ["C", "24d", 0.2944, 0, 0.25]], "relaxed_in": "r²SCAN", "starting_structure": "a calculated one from the Materials Project"}, "ground_state": {"method": "r²SCAN", "program": "dft", "energy_above_hull_meV_per_atom": 70, "magnetic_order": "none"}, "notes_on_the_results": {"notes": ["The same calculation in plain r²SCAN gives 282.70 eV. Part of that difference is the core's own, and alike in all of the element's crystals."]}, "run_times": {"this_property": ["HSE06 single point (20 atoms, 108 k-points): 71 s on 16 vCPUs (AMD EPYC).", "HSE06 ΔSCF core-level binding energy from a ground state and a spin-polarised core-hole run (40 atoms, 54 k-points): 23 min on 32 vCPUs (AMD EPYC).", "r²SCAN single point (20 atoms, 108 k-points): 14 s on 4 vCPUs (AMD EPYC).", "r²SCAN ΔSCF core-level binding energy from a ground state and a spin-polarised core-hole run (40 atoms, 54 k-points): 84 s on 16 vCPUs (AMD EPYC).", "Together these used 13 vCPU-hours."]}}